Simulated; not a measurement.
{"formula": "ZnCo2O4", "space_group": "Fd-3m", "property": "the gap and the moments in a hybrid functional", "method": {"name": "a hybrid functional, starting from the crystal as relaxed in r²SCAN+U (U = 2.3 eV on Co)", "program": "dft", "settings": {"hybrid": "PBE0"}, "run_in": "PBE0", "as_run": ["The DFT code calculated the crystal as relaxed in r²SCAN+U, with no atom moved, in PBE0, which has 25% exact exchange at every range, with the rest of exchange and correlation from PBE."], "in_general": "Bands and any moments are made self-consistent in the hybrid from the ground state's magnetic order, with atoms held and without spin–orbit coupling. The less a crystal screens, the more exact exchange it needs. In our tests against 125 nonmagnetic solids' measured gaps, HSE06 was mostly nearer where PBE0 gave under 5 eV, which averaged 0.5 too wide. PBE0 was nearer above. Beyond 6.5 eV both fell short. The DFT code gives the levels and the moments, and our own scripts find the band edges among them.", "caveats": ["If this gap lies between the filled and the empty d levels of Co, a hybrid may overstate it, since in pyrite HSE06 sets such levels over 1 eV farther apart than GW does (Zhang and Jiang, 2021, Front. Chem. 9, 747972)."]}, "structure": {"origin_choice": 2, "cell": {"a": 8.068}, "sites": [["Zn", "8a", 0.125, 0.125, 0.125], ["Co", "16d", 0.5, 0.5, 0.5], ["O", "32e", 0.2638, 0.2638, 0.2638]], "relaxed_in": "r²SCAN+U (U = 2.3 eV on Co)", "starting_structure": "a calculated one from the Materials Project"}, "values": {"band_gap_by_PBE0_in_eV": 4.72}, "notes_on_the_results": {"notes": ["The DFT code calculated the crystal as relaxed in r²SCAN+U, with no atom moved, in PBE0, which has 25% exact exchange at every range, with the rest of exchange and correlation from PBE.", "Band gap (PBE0): 4.72 eV, indirect, from a point near k = (0.68, 0.68, 0) to X. The least direct gap is 4.81 eV, at a point near k = (0.89, 0, 0). If this gap lies between the filled and the empty d levels of Co, a hybrid may overstate it, since in pyrite HSE06 sets such levels over 1 eV farther apart than GW does (Zhang and Jiang, 2021, Front. Chem. 9, 747972). r²SCAN+U's own gap is 2.62 eV, and its least direct gap is 2.69 eV. Here k is in the reciprocal axes of the conventional cell."]}, "run_times": {"this_calculation": ["PBE0 single point with band energies (14 atoms, 4×4×4 k-mesh, bands at 2 k-points): 17 s on 16 vCPUs (Intel Xeon)."]}}